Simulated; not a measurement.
{"subject": "A step of wet etching: the Si–O bond of Si(CH₂Cl)(OH)₂–OSiH₃, attacked in water by water, with 3 further water molecules", "context": "The cluster is a free molecule that stands for one site of a low-k film or a silane's monolayer, with no lattice to hold it. The etchant is met in rinses and every aqueous bath. Clusters and etchants are crossed systematically, so this needn't be a workable etch, and one step's rate isn't a film's etch rate.", "cluster_smiles": "O[Si:1](O)(CCl)[O:2][SiH3]", "etchant_smiles": "[OH2:3]", "numbered_atoms": "1 is the centre, 2 leaves it, and 3 or an atom like it attacks. Protons on N, O, S and halogens are free to move, so the names are of the starting forms.", "total_charge": 0, "method": {"search": "A learned potential (OrbMol-v2), with a correction for the solvent that we fitted to DFT, searched at random for the complexes, intermediates and saddles, with protons passing directly or by way of the other molecules. It kept only paths on which the named etchant breaks the named bond, though a water may bind the centre too, and which leave the cluster's other bonds whole. So an attack by another of the molecules, on another bond or on a capping group may be faster. Most of that search ran on a quicker network that we taught to copy the potential, which then refined the lowest. All structures are closed shells, so no path by way of radicals, or of the solid's own electrons and holes, was searched.", "structures_and_vibrations": "B3LYP-D4 in PySCF, in a C-PCM continuum of water with SMD's radii (but at least 2 Å for metals), then converged the lowest candidates, followed each saddle downhill to both its ends by relaxations in short steps, and gave the vibrations, by differences of its forces. Its basis is def2-SVP on H to F, and def2-TZVP on heavier atoms without the main groups' f functions, with diffuse functions on N, chalcogens and halogens. Every structure, vibration and energy here is from DFT or beyond. ", "energies": "Final energies are single points by PySCF, in the def2-TZVPD basis with density fitting, in SMD's continuum of water at 25 °C, with SMD18's radii for Br and I and at least 2 Å for each metal. Elements past Kr have def2's scalar-relativistic core potentials, and there is no other relativity, no spin–orbit coupling and no counterpoise correction. The second continuum is C-PCM, with 1.2 times the van der Waals radii (1.32 Å for H, and at least 2.4 Å for metals) and no surface tensions. The values in a vacuum are on the same structures. There most ions with two or more negative charges don't bind their last electrons, which only the basis holds in. CCSD(T) is a composite estimate of its basis limit in a vacuum, with ωB97M-V's solvation energy added: Hartree–Fock in quadruple zeta, MP2's correlation extrapolated from triple and quadruple zeta (both by PySCF), and Psi4's DLPNO-CCSD(T) less its local MP2 in triple zeta, with its normal cut-offs, but for a tight one on pairs and looser ones on triples. The bases are jun-cc-pV(n+d)Z for H, B to F and Al to Cl, cc-pwCVnZ for the d block, and aug-cc-pwCVnZ less its highest diffuse shell for the heavier p block, with core potentials from Cu on. The d block's outer cores and the heavier p block's d shells are correlated, and other cores are frozen. On 14 small reactions of ours, the local approximation was 0.014 eV (0.6% of their mean size) from canonical CCSD(T) on average, and at most 0.04 eV (3%), and bound every complex a little too weakly.", "charges_and_bond_orders": "Charges, Wiberg's bond orders (both in intrinsic atomic orbitals) and frontier levels are ωB97M-V's in SMD. Atoms are numbered by their lines in that point's own structure, and angles are in degrees.", "free_energies": "A free energy adds to each method's energy the zero-point and thermal terms of a rigid rotor and harmonic oscillator, with Grimme's free-rotor entropy for soft modes, at 1 mol/L. Each state is the lowest arrangement that was found for it, with no symmetry number or entropy of conformers, so values are for one bond. Changes of conformer and of hydrogen bonds, the moves of protons away from an intermediate's centre or within the reactants' and products' complexes, and a metal's uptake of water are all taken to be fast.", "barriers_and_rates": "The barrier is the largest rise in free energy along the path, from the separate reactants, their complex, or any intermediate that is reached before that rise's top. B3LYP-D4, with estimated thermal terms, judges which minima off the path are so reached. But where such a minimum seemed deep enough to raise the barrier, and its way in lay within about 30 kJ/mol of that top, ωB97M-V at 25 °C settles it for all methods. Every method's barrier is along the path that is lowest by ωB97M-V, which needn't be its own lowest. Rates are Eyring's, with no tunnelling or recrossing. The continuum is that of pure water at 25 °C at every temperature, which is a rough stand-in for a hot or concentrated bath, and its own entropy is counted in the energy. Bringing molecules together costs a gas's entropy here, so a barrier from the separate reactants probably grows too fast with temperature, by roughly 15 kJ/mol in 100 K, and these rates give no reliable activation energy."}, "known_errors": "These calculations missed their check against measurements, in every method. On 31 measured rates of molecules in water, ωB97M-V's barriers are 13 kJ/mol (17%) off on average, which is over a hundredfold in rate. It orders 49 of 53 clearly different pairs of molecules' rates rightly, but its differences are about as far off as the measured ones are large. Against 19 etch rates of Si, Ge and their compounds, each taken as one site's barrier, it's 27 kJ/mol (30%) off, and orders only 16 of 21 clear pairs rightly, so it doesn't predict selectivities. Its 22 activation energies are 30 kJ/mol (51%) too low on average. No molecule tested an oxidation, fluoride's attack on Si, or any bond of Si or Ge but Si–O, and nothing tested HfO₂, ZrO₂, a low-k film or any III–V compound but AlN. For Si–O bonds, ωB97M-V's barriers are 13 kJ/mol (19%) too high on average for four methylsiloxanes with H₃O⁺ and OH⁻, but 30 (30%) too low against six etch rates of silica. In our own tests, three new searches in place of the one, with an earlier and less thorough way of following them up, moved 102 barriers by 4 kJ/mol (6%) on average, 13 of them by over 10, and by at most 26. Converging and vibrating the structures again in a triple-zeta basis on every atom moved 21 smaller cases' barriers by 1.2 kJ/mol (1.4%) on average, and by at most 4. The forces leave out the grid's response. Adding it, on a finer grid, moved 34 structures' free energies by 0.3 kJ/mol on average (0.4% of a typical barrier), and by at most 3.", "separate_reactants": {"about": "The zero of every level is the cluster alone at 1 mol/L, and the etchant together with its waters at 13.8 mol/L, which is pure water's 55.3 shared among such clusters, each in the continuum.", "cluster": {"centre": "Si2", "centre's_charge": 1.87, "centre's_neighbours": [{"atoms": "Si2–O6", "group": "O(Si), which leaves", "length_ang": 1.624, "bond_order": 0.73, "charge": -1.02, "hydrogen_bonds_accepted": 0}, {"atoms": "Si2–O1", "group": "OH", "length_ang": 1.636, "bond_order": 0.76, "charge": -0.91, "hydrogen_bonds_accepted": 0, "angle_from_the_leaving_atom": 111}, {"atoms": "Si2–O3", "group": "OH", "length_ang": 1.636, "bond_order": 0.76, "charge": -0.91, "hydrogen_bonds_accepted": 0, "angle_from_the_leaving_atom": 111}, {"atoms": "Si2–C4", "group": "CH₂(Cl)", "length_ang": 1.87, "bond_order": 0.73, "charge": -0.72, "angle_from_the_leaving_atom": 109}], "highest_filled_eV": -10.372, "lowest_empty_eV": 0.676}, "etchant_with_its_waters": {"molecules": "4 H₂O", "highest_filled_eV": -11.552}}, "mechanism": "associative: the centre takes a new group, and the bond breaks afterwards", "lowest_path_found": [{"point": "the reactants' complex", "molecules": "Si₂CH₇O₃Cl + 4 H₂O", "free_energy_at_25_C_kJ_per_mol": {"ωB97M-V": 11.3, "PBE0-D3(BJ)": 6.8, "r²SCAN-D4": 5.6, "LC-ωPBE-D3(BJ)": 12.4, "ωB97M-V in C-PCM": 10.4}, "energy_without_thermal_terms_by_ωB97M-V_kJ_per_mol": -39.6, "centre": "Si2", "centre's_charge": 1.83, "centre's_neighbours": [{"atoms": "Si2–O6", "group": "O(Si), which leaves", "length_ang": 1.629, "bond_order": 0.72, "charge": -1.02, "hydrogen_bonds_accepted": 0}, {"atoms": "Si2–O1", "group": "OH", "length_ang": 1.63, "bond_order": 0.8, "charge": -0.93, "hydrogen_bonds_accepted": 0, "angle_from_the_leaving_atom": 112}, {"atoms": "Si2–O3", "group": "OH", "length_ang": 1.642, "bond_order": 0.74, "charge": -0.91, "hydrogen_bonds_accepted": 1, "angle_from_the_leaving_atom": 106}, {"atoms": "Si2–C4", "group": "CH₂(Cl)", "length_ang": 1.867, "bond_order": 0.75, "charge": -0.7, "angle_from_the_leaving_atom": 108}]}, {"point": "saddle 1", "what": "Between the two ends of its descents, Si2–O8 forms, H19 moves from O8 to O11 and H26 moves from O11 to O9.", "unstable_mode_per_cm": "636i", "that_mode_mostly_changes": ["O9–H26", "O11–H26"], "free_energy_at_25_C_kJ_per_mol": {"ωB97M-V": 89.2, "PBE0-D3(BJ)": 80.9, "r²SCAN-D4": 70.3, "LC-ωPBE-D3(BJ)": 88.2, "ωB97M-V in C-PCM": 94.0}, "energy_without_thermal_terms_by_ωB97M-V_kJ_per_mol": 29.5, "note": "By ωB97M-V, with the thermal terms, it lies under a neighbouring minimum, and so is no barrier from that side.", "centre": "Si2", "centre's_charge": 1.77, "centre's_neighbours": [{"atoms": "Si2–O6", "group": "O(Si), which leaves", "length_ang": 1.765, "bond_order": 0.54, "charge": -1.04, "hydrogen_bonds_accepted": 0}, {"atoms": "Si2–O1", "group": "OH", "length_ang": 1.705, "bond_order": 0.66, "charge": -0.87, "hydrogen_bonds_accepted": 1, "angle_from_the_leaving_atom": 89}, {"atoms": "Si2–O3", "group": "OH", "length_ang": 1.707, "bond_order": 0.66, "charge": -0.88, "hydrogen_bonds_accepted": 1, "angle_from_the_leaving_atom": 91}, {"atoms": "Si2–C4", "group": "CH₂(Cl)", "length_ang": 1.91, "bond_order": 0.71, "charge": -0.68, "angle_from_the_leaving_atom": 87}, {"atoms": "Si2–O8", "group": "OH", "length_ang": 1.797, "bond_order": 0.53, "charge": -0.87, "hydrogen_bonds_accepted": 1, "angle_from_the_leaving_atom": 176}], "other_changing_bonds": [{"atoms": "O8–H19", "length_ang": 1.492, "bond_order": 0.21}, {"atoms": "O9–H26", "length_ang": 1.234, "bond_order": 0.4}, {"atoms": "O11–H19", "length_ang": 1.044, "bond_order": 0.62}, {"atoms": "O11–H26", "length_ang": 1.189, "bond_order": 0.44}]}, {"point": "intermediate 1", "what": "an adduct", "molecules": "Si₂CH₈O₄Cl⁻ + H₃O⁺ + 2 H₂O", "free_energy_at_25_C_kJ_per_mol": {"ωB97M-V": 92.2, "PBE0-D3(BJ)": 85.7, "r²SCAN-D4": 76.7, "LC-ωPBE-D3(BJ)": 92.8, "ωB97M-V in C-PCM": 97.2}, "energy_without_thermal_terms_by_ωB97M-V_kJ_per_mol": 24.3, "centre": "Si2", "centre's_charge": 1.77, "centre's_neighbours": [{"atoms": "Si2–O6", "group": "O(Si), which leaves", "length_ang": 1.77, "bond_order": 0.53, "charge": -1.04, "hydrogen_bonds_accepted": 0}, {"atoms": "Si2–O1", "group": "OH", "length_ang": 1.708, "bond_order": 0.66, "charge": -0.87, "hydrogen_bonds_accepted": 1, "angle_from_the_leaving_atom": 89}, {"atoms": "Si2–O3", "group": "OH", "length_ang": 1.719, "bond_order": 0.63, "charge": -0.86, "hydrogen_bonds_accepted": 1, "angle_from_the_leaving_atom": 90}, {"atoms": "Si2–C4", "group": "CH₂(Cl)", "length_ang": 1.911, "bond_order": 0.71, "charge": -0.68, "angle_from_the_leaving_atom": 87}, {"atoms": "Si2–O8", "group": "OH", "length_ang": 1.774, "bond_order": 0.56, "charge": -0.9, "hydrogen_bonds_accepted": 1, "angle_from_the_leaving_atom": 176}]}, {"point": "saddle 2", "what": "Between the two ends of its descents, H22 moves from O9 to O6.", "unstable_mode_per_cm": "573i", "that_mode_mostly_changes": ["O6–H22", "O9–H22"], "free_energy_at_25_C_kJ_per_mol": {"ωB97M-V": 82.2, "PBE0-D3(BJ)": 77.7, "r²SCAN-D4": 68.0, "LC-ωPBE-D3(BJ)": 82.7, "ωB97M-V in C-PCM": 83.7}, "energy_without_thermal_terms_by_ωB97M-V_kJ_per_mol": 24.4, "note": "By ωB97M-V, with the thermal terms, it lies under a neighbouring minimum, and so is no barrier from that side.", "centre": "Si2", "centre's_charge": 1.77, "centre's_neighbours": [{"atoms": "Si2–O6", "group": "OH(Si), which leaves", "length_ang": 1.864, "bond_order": 0.43, "charge": -0.9, "hydrogen_bonds_accepted": 0}, {"atoms": "Si2–O1", "group": "OH", "length_ang": 1.686, "bond_order": 0.68, "charge": -0.89, "hydrogen_bonds_accepted": 0, "angle_from_the_leaving_atom": 84}, {"atoms": "Si2–O3", "group": "OH", "length_ang": 1.697, "bond_order": 0.67, "charge": -0.87, "hydrogen_bonds_accepted": 1, "angle_from_the_leaving_atom": 86}, {"atoms": "Si2–C4", "group": "CH₂(Cl)", "length_ang": 1.95, "bond_order": 0.67, "charge": -0.69, "angle_from_the_leaving_atom": 177}, {"atoms": "Si2–O10", "group": "OH", "length_ang": 1.697, "bond_order": 0.67, "charge": -0.87, "hydrogen_bonds_accepted": 1, "angle_from_the_leaving_atom": 86}], "other_changing_bonds": [{"atoms": "O6–H22", "length_ang": 1.206, "bond_order": 0.41}, {"atoms": "O9–H22", "length_ang": 1.211, "bond_order": 0.42}]}, {"point": "intermediate 2", "what": "an adduct", "molecules": "Si₂CH₉O₄Cl + 3 H₂O", "free_energy_at_25_C_kJ_per_mol": {"ωB97M-V": 78.5, "PBE0-D3(BJ)": 79.0, "r²SCAN-D4": 71.7, "LC-ωPBE-D3(BJ)": 81.5, "ωB97M-V in C-PCM": 78.7}, "energy_without_thermal_terms_by_ωB97M-V_kJ_per_mol": 17.2, "centre": "Si2", "centre's_charge": 1.78, "centre's_neighbours": [{"atoms": "Si2–O6", "group": "OH(Si), which leaves", "length_ang": 1.952, "bond_order": 0.35, "charge": -0.84, "hydrogen_bonds_accepted": 0}, {"atoms": "Si2–O1", "group": "OH", "length_ang": 1.675, "bond_order": 0.69, "charge": -0.89, "hydrogen_bonds_accepted": 0, "angle_from_the_leaving_atom": 81}, {"atoms": "Si2–O3", "group": "OH", "length_ang": 1.683, "bond_order": 0.69, "charge": -0.87, "hydrogen_bonds_accepted": 1, "angle_from_the_leaving_atom": 84}, {"atoms": "Si2–C4", "group": "CH₂(Cl)", "length_ang": 1.934, "bond_order": 0.69, "charge": -0.69, "angle_from_the_leaving_atom": 176}, {"atoms": "Si2–O10", "group": "OH", "length_ang": 1.686, "bond_order": 0.68, "charge": -0.88, "hydrogen_bonds_accepted": 1, "angle_from_the_leaving_atom": 85}]}, {"point": "saddle 3", "what": "Between the two ends of its descents, Si2–O6 breaks.", "unstable_mode_per_cm": "131i", "that_mode_mostly_changes": ["Si2–O6"], "free_energy_at_25_C_kJ_per_mol": {"ωB97M-V": 77.4, "PBE0-D3(BJ)": 81.3, "r²SCAN-D4": 74.3, "LC-ωPBE-D3(BJ)": 83.4, "ωB97M-V in C-PCM": 78.0}, "energy_without_thermal_terms_by_ωB97M-V_kJ_per_mol": 21.1, "note": "By ωB97M-V, with the thermal terms, it lies under a neighbouring minimum, and so is no barrier from that side.", "centre": "Si2", "centre's_charge": 1.8, "centre's_neighbours": [{"atoms": "Si2–O6", "group": "OH(Si), which leaves", "length_ang": 2.267, "bond_order": 0.2, "charge": -0.86, "hydrogen_bonds_accepted": 0}, {"atoms": "Si2–O1", "group": "OH", "length_ang": 1.656, "bond_order": 0.72, "charge": -0.88, "hydrogen_bonds_accepted": 0, "angle_from_the_leaving_atom": 77}, {"atoms": "Si2–O3", "group": "OH", "length_ang": 1.665, "bond_order": 0.71, "charge": -0.87, "hydrogen_bonds_accepted": 1, "angle_from_the_leaving_atom": 80}, {"atoms": "Si2–C4", "group": "CH₂(Cl)", "length_ang": 1.906, "bond_order": 0.72, "charge": -0.7, "angle_from_the_leaving_atom": 176}, {"atoms": "Si2–O10", "group": "OH", "length_ang": 1.664, "bond_order": 0.72, "charge": -0.87, "hydrogen_bonds_accepted": 1, "angle_from_the_leaving_atom": 80}]}, {"point": "the products' complex", "molecules": "SiCH₅O₃Cl + SiH₄O + 3 H₂O", "free_energy_at_25_C_kJ_per_mol": {"ωB97M-V": 25.5, "PBE0-D3(BJ)": 21.4, "r²SCAN-D4": 19.5, "LC-ωPBE-D3(BJ)": 27.4, "ωB97M-V in C-PCM": 27.3}, "energy_without_thermal_terms_by_ωB97M-V_kJ_per_mol": -25.0, "centre": "Si2", "centre's_charge": 1.85, "centre's_neighbours": [{"atoms": "Si2–O6", "group": "OH(Si), which leaves", "length_ang": 3.772, "bond_order": 0, "charge": -0.91, "hydrogen_bonds_accepted": 1}, {"atoms": "Si2–O1", "group": "OH", "length_ang": 1.635, "bond_order": 0.77, "charge": -0.93, "hydrogen_bonds_accepted": 0}, {"atoms": "Si2–O3", "group": "OH", "length_ang": 1.624, "bond_order": 0.8, "charge": -0.93, "hydrogen_bonds_accepted": 0}, {"atoms": "Si2–C4", "group": "CH₂(Cl)", "length_ang": 1.876, "bond_order": 0.71, "charge": -0.72}, {"atoms": "Si2–O11", "group": "OH", "length_ang": 1.65, "bond_order": 0.71, "charge": -0.9, "hydrogen_bonds_accepted": 1}]}], "barrier": {"at_25_C_kJ_per_mol": {"ωB97M-V": 92.2, "PBE0-D3(BJ)": 85.7, "r²SCAN-D4": 76.7, "LC-ωPBE-D3(BJ)": 92.8, "ωB97M-V in C-PCM": 97.2}, "range_over_the_methods_kJ_per_mol": 20.5, "that_range_as_percent_of_ωB97M-V's_barrier": 22, "by_ωB97M-V_it_runs": "from the separate reactants to intermediate 1", "its_parts_by_ωB97M-V_kJ_per_mol": {"energy_in_a_vacuum": 9.1, "the_continuum": 15.2, "zero_point_energy": 15.3, "thermal_enthalpy": -6.2, "minus_T_times_entropy": 58.7}, "the_same_rise_by_the_structures'_B3LYP-D4_kJ_per_mol": 96.9}, "rates": [{"celsius": 25, "barrier_by_ωB97M-V_kJ_per_mol": 92.2, "log10_of_the_rate_per_second_in_pure_water": {"ωB97M-V": -3.4, "PBE0-D3(BJ)": -2.2, "r²SCAN-D4": -0.6, "LC-ωPBE-D3(BJ)": -3.5, "ωB97M-V in C-PCM": -4.2}}, {"celsius": 80, "barrier_by_ωB97M-V_kJ_per_mol": 103.2, "log10_of_the_rate_per_second_in_pure_water": {"ωB97M-V": -2.4, "PBE0-D3(BJ)": -1.4, "r²SCAN-D4": -0.1, "LC-ωPBE-D3(BJ)": -2.5, "ωB97M-V in C-PCM": -3.1}}, {"celsius": 160, "barrier_by_ωB97M-V_kJ_per_mol": 119.3, "log10_of_the_rate_per_second_in_pure_water": {"ωB97M-V": -1.4, "PBE0-D3(BJ)": -0.6, "r²SCAN-D4": 0.4, "LC-ωPBE-D3(BJ)": -1.5, "ωB97M-V in C-PCM": -2.0}}], "net_reaction": {"about": "That bond's reaction with the neutral reagent, between separate molecules in the continuum with no explicit water, each at 1 mol/L but for water, which is pure. Against eight measured equilibria, ωB97M-V's net reactions are 28 kJ/mol (109%) too favourable for the four in which HF replaces a borate's OH, and 6 (47%) off on average for the rest.", "smiles": "O + O[Si](O)(CCl)O[SiH3] >> O[SiH3] + O[Si](O)(O)CCl", "free_energy_at_25_C_kJ_per_mol": {"ωB97M-V": 7.2, "PBE0-D3(BJ)": 7.9, "r²SCAN-D4": 6.5, "LC-ωPBE-D3(BJ)": 9.8, "CCSD(T)": 9.9, "ωB97M-V in C-PCM": 7.4}, "energy_without_thermal_terms_by_ωB97M-V_kJ_per_mol": 21.0}, "other_saddles_or_held_points": {"about": "These are the structures' own B3LYP-D4 energies, with no thermal terms, above the reactants' complex. None is on the paths above.", "list": [{"between": ["the products' complex", "intermediate 1"], "is_a_saddle": true, "energy_kJ_per_mol": 86.9, "changing_bonds_ang": ["Si–O 1.89", "O–H 1.23", "O–H 1.19"]}, {"between": ["intermediate 1", "an adduct"], "is_a_saddle": true, "energy_kJ_per_mol": 92.8, "changing_bonds_ang": ["O–H 1.21", "O–H 1.20"]}, {"between": ["the products' complex", "an adduct"], "is_a_saddle": true, "energy_kJ_per_mol": 99.3, "changing_bonds_ang": ["Si–O 1.82", "O–H 1.55", "O–H 1.55", "O–H 1.02", "O–H 1.20", "O–H 1.22", "O–H 1.02"]}, {"between": ["the reactants' complex", "an adduct"], "is_a_saddle": true, "energy_kJ_per_mol": 111.0, "changing_bonds_ang": ["O–H 1.49", "O–H 1.50", "O–H 1.04", "O–H 1.17", "O–H 1.04", "O–H 1.25"]}, {"between": ["the reactants' complex", "the products' complex"], "is_a_saddle": true, "energy_kJ_per_mol": 111.7, "changing_bonds_ang": ["Si–O 1.83", "O–H 1.57", "O–H 1.24", "O–H 1.18", "O–H 1.02", "O–H 1.58"]}]}, "starts_in_the_search": 10187, "series": ["Si(OH)₂R–OSiH₃, in which what changes is the group R on the centre", "Si(CH₂Cl)(OH)₂–OSiH₃ with each etchant"], "structures_ang": {"the separate cluster": ["O 0.907 -0.767 2.161", "Si 0.746 -0.020 0.715", "O 1.870 1.166 0.806", "C 1.090 -1.209 -0.687", "Cl 0.921 -0.357 -2.291", "O -0.747 0.593 0.526", "Si -2.075 0.906 -0.398", "H 0.304 -1.491 2.392", "H 1.916 1.835 0.107", "H 2.110 -1.614 -0.648", "H 0.378 -2.046 -0.699", "H -2.448 -0.300 -1.175", "H -3.182 1.275 0.514", "H -1.789 2.029 -1.321"], "the reactants' complex": ["O 1.477 -0.970 -0.655", "Si 1.110 -0.452 0.847", "O -0.413 -0.882 1.281", "C 2.338 -1.185 2.048", "Cl 4.040 -0.640 1.694", "O 1.184 1.170 0.979", "Si 1.361 2.646 0.277", "O -1.565 -2.717 -0.270", "O -1.844 1.260 -1.889", "O -2.175 1.222 0.829", "O -0.649 -1.115 -2.302", "H -0.574 -1.314 -3.247", "H -0.865 -1.621 0.780", "H 2.118 -0.877 3.080", "H 2.342 -2.282 2.006", "H 0.887 2.607 -1.128", "H 2.791 3.038 0.304", "H 0.562 3.628 1.045", "H 0.756 -1.017 -1.337", "H -2.533 -2.728 -0.205", "H -1.218 1.978 -2.070", "H -1.364 -2.240 -1.110", "H -1.605 0.462 1.086", "H -3.072 0.970 1.096", "H -1.102 -0.229 -2.231", "H -1.987 1.288 -0.909"], "saddle 1": ["O 0.435 -0.139 -1.219", "Si 0.146 -0.842 0.307", "O -0.545 0.115 1.540", "C 0.465 -2.686 0.692", "Cl 1.932 -3.154 1.684", "O -1.460 -1.316 -0.249", "Si -2.180 -1.527 -1.691", "O 1.782 -0.274 0.785", "O -0.092 2.713 1.005", "O -0.754 2.331 -1.550", "O 2.263 2.208 0.851", "H 1.354 0.143 -1.339", "H -1.507 -0.005 1.569", "H -0.391 -3.096 1.242", "H 0.555 -3.247 -0.248", "H -3.472 -2.234 -1.476", "H -1.362 -2.351 -2.624", "H -2.484 -0.238 -2.373", "H 2.152 1.169 0.852", "H 2.174 -0.757 1.527", "H -0.365 1.809 1.332", "H -0.409 2.717 0.054", "H -1.701 2.246 -1.742", "H -0.409 1.405 -1.533", "H 2.743 2.449 1.661", "H 1.131 2.561 0.943"], "intermediate 1": ["O 0.603 -0.215 -1.101", "Si 0.062 -0.839 0.394", "O -0.776 0.234 1.444", "C 0.179 -2.673 0.919", "Cl 1.465 -3.179 2.123", "O -1.471 -1.262 -0.383", "Si -1.955 -1.527 -1.912", "O 1.611 -0.332 1.095", "O -0.158 2.690 0.932", "O -0.393 2.303 -1.604", "O 2.301 2.210 1.301", "H 1.541 0.025 -1.083", "H -1.735 0.157 1.321", "H -0.771 -2.985 1.370", "H 0.346 -3.300 0.032", "H -3.302 -2.159 -1.878", "H -1.044 -2.447 -2.648", "H -2.071 -0.272 -2.704", "H 2.879 2.451 0.560", "H 1.864 -0.816 1.893", "H -0.468 1.758 1.229", "H -0.303 2.673 -0.083", "H -0.106 1.356 -1.560", "H -1.303 2.283 -1.938", "H 2.135 1.221 1.212", "H 0.871 2.641 1.069"], "saddle 2": ["O 0.018 -2.207 1.237", "Si -0.484 -1.024 0.146", "O 0.291 -0.860 -1.354", "C -1.942 -2.134 -0.523", "Cl -2.943 -1.326 -1.839", "O 0.936 -0.046 0.852", "Si 1.971 -0.533 2.068", "O -1.111 2.946 0.509", "O 1.354 2.168 -0.024", "O -1.478 0.248 0.667", "O 1.575 1.255 -2.491", "H -0.477 -3.037 1.261", "H -0.183 -1.283 -2.085", "H -1.583 -3.070 -0.973", "H -2.665 -2.395 0.264", "H 1.265 -0.774 3.345", "H 2.890 0.620 2.252", "H 2.777 -1.712 1.682", "H -1.642 3.277 -0.232", "H -1.323 1.981 0.572", "H 0.475 2.632 0.097", "H 1.144 1.058 0.414", "H 1.467 2.010 -1.006", "H -2.417 0.116 0.469", "H 1.100 0.454 -2.149", "H 0.985 1.637 -3.159"], "intermediate 2": ["O -0.018 -2.237 1.014", "Si -0.650 -0.973 0.114", "O 0.017 -0.594 -1.384", "C -2.171 -1.977 -0.532", "Cl -3.228 -1.024 -1.691", "O 0.927 -0.074 0.831", "Si 2.022 -0.714 1.940", "O -1.233 2.948 0.338", "O 1.399 2.299 0.086", "O -1.506 0.251 0.895", "O 1.720 1.284 -2.432", "H -0.505 -3.074 1.020", "H -0.542 -0.839 -2.137", "H -1.871 -2.877 -1.089", "H -2.840 -2.291 0.281", "H 1.353 -1.073 3.206", "H 2.969 0.400 2.188", "H 2.760 -1.858 1.368", "H -1.386 1.991 0.522", "H -1.701 3.123 -0.493", "H 0.493 2.696 0.098", "H 1.105 0.909 0.531", "H 1.598 2.120 -0.865", "H -2.468 0.141 0.861", "H 2.594 0.895 -2.587", "H 1.165 0.546 -2.083"], "saddle 3": ["O -0.137 -2.298 0.878", "Si -0.591 -1.164 -0.240", "O 0.402 -0.969 -1.562", "C -2.105 -2.040 -0.998", "Cl -2.997 -0.985 -2.197", "O 1.227 -0.234 0.744", "Si 1.678 -0.606 2.305", "O -0.409 2.665 1.395", "O 1.859 2.184 -0.083", "O -1.257 0.247 0.340", "O 1.017 1.534 -2.624", "H -0.763 -3.020 1.039", "H 0.122 -1.458 -2.352", "H -1.822 -2.949 -1.546", "H -2.846 -2.318 -0.235", "H 0.511 -0.620 3.215", "H 2.615 0.460 2.743", "H 2.375 -1.909 2.348", "H -0.743 1.804 1.053", "H -1.070 3.319 1.121", "H 1.091 2.580 0.390", "H 1.508 0.671 0.398", "H 1.572 2.111 -1.024", "H -2.179 0.393 0.074", "H 0.755 0.647 -2.287", "H 0.187 1.955 -2.893"], "the products' complex": ["O 2.419 0.293 1.398", "Si 1.430 0.119 0.107", "O 2.164 0.869 -1.133", "C 1.185 -1.715 -0.203", "Cl 0.085 -2.017 -1.625", "O -1.622 1.361 -1.729", "Si -2.853 0.309 -2.088", "O -1.225 -0.109 2.554", "O 0.679 1.578 -3.252", "O 1.262 -0.672 3.693", "O -0.044 0.819 0.350", "H 2.094 -0.057 2.263", "H 1.643 1.111 -1.948", "H 2.133 -2.224 -0.424", "H 0.720 -2.210 0.662", "H -3.196 -0.506 -0.898", "H -2.470 -0.583 -3.210", "H -4.027 1.114 -2.505", "H -1.710 0.562 3.059", "H -0.428 -0.315 3.094", "H 0.678 0.895 -3.940", "H -0.214 1.524 -2.838", "H 1.498 -0.214 4.516", "H 1.431 -1.612 3.872", "H -0.563 0.515 1.150", "H -1.068 1.166 -0.924"]}, "run_times": ["search by a learned potential (OrbMol-v2) plus a model of solvation (26 atoms): 914 s on 32 vCPUs (AMD EPYC).", "convergence of saddles, with the descents to their ends, by B3LYP-D4 in C-PCM water, in PySCF, 8 runs (26 atoms): 388 to 1,217 s each on 8 vCPUs (AMD EPYC, Intel Xeon).", "relaxation of the lowest candidates by B3LYP-D4 in C-PCM water, in PySCF, 4 runs (26 atoms): 348 to 487 s each on 8 vCPUs (AMD EPYC, Intel Xeon).", "vibrations by B3LYP-D4 in C-PCM water, in PySCF, 8 runs (14 to 26 atoms): 149 to 979 s each on 16 vCPUs (AMD EPYC, Intel Xeon).", "def2-TZVPD single points in PySCF, in four functionals in SMD water, and in ωB97M-V also in C-PCM and a vacuum, 15 runs (3 to 26 atoms): 18 to 1,539 s each on 4 vCPUs (AMD EPYC, Intel Xeon).", "search by a learned potential (OrbMol-v2) plus a model of solvation, 3 runs (11 to 14 atoms): 54 to 287 s each on 16 vCPUs (AMD EPYC).", "relaxation of the lowest candidates by B3LYP-D4 in C-PCM water, in PySCF, 5 runs (3 to 14 atoms): 17 to 190 s each on 4 vCPUs (AMD EPYC).", "vibrations by B3LYP-D4 in C-PCM water, in PySCF, 4 runs (3 to 12 atoms): 7 to 235 s each on 4 vCPUs (AMD EPYC, Intel Xeon).", "search by a learned potential (OrbMol-v2) plus a model of solvation, 2 runs (3 to 6 atoms): 10 to 18 s each on 4 vCPUs (AMD EPYC)."]}